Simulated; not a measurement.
{"property": "capture of carriers at a defect's level", "host": "rutile GeO₂", "formula": "GeO2", "space_group": "P4_2/mnm", "defect": "Mo on a site of Ge", "symbol": "Mo_Ge", "level": "(+2/+1)", "series": ["Capture at the levels of Mo_Ge in rutile GeO₂", "Capture at the (+2/+1) level of Mo_Ge in rutile GeO₂, alone and with a neighbouring defect", "Capture at the (+2/+1) level of defects on a site of Ge in rutile GeO₂", "Capture at the (+2/+1) level of Mo on a cation's site, in several hosts"], "method": "Every value is calculated by DFT, and not measured, in our plane-wave PAW DFT code. Each is under its method's name: the screened hybrid HSE06; DD-r²SCAN, which is r²SCAN with a share of 1/ε∞ = 0.249 of unscreened exact exchange; the middle-range hybrid HISS; or plain r²SCAN, whose gap is too narrow. The cell has 144 sites, on r²SCAN's lattice, with one mean-value k-point and smooth cutoffs centred on 510 eV (HSE06 and HISS) and 540 eV (DD-r²SCAN and r²SCAN). Each charge's start came from a search of many sites, shapes and spins in r²SCAN and HSE06. HSE06 relaxed those starts. To find two states that a downhill path joins, one charge's structure is then given the other charge and relaxed. Each method relaxed both states at those spins, and followed each along the line through the minima, with closed shells kept unpolarised. Lower electronic states were searched for at both minima's structures, and not at the other points. The points take a looser SCF tolerance than the default, which moved a test's energy by under 0.2 meV. Where the carrier leaves its orbital on the defect, the difference of the two curves is extended as a straight line. Levels have Kumagai and Oba's correction (Phys. Rev. B 89, 195205), and count from that method's own band edges. The ions beyond the cell are added, as a second vibration that a point charge displaces, to the relaxation energies, Huang–Rhys factors, light, barriers and cross-sections. Cross-sections follow Alkauskas, Yan and Van de Walle (Phys. Rev. B 90, 075202), on each method's anharmonic curves. All take HSE06's electron–phonon coupling with the bands within 26 meV of the edge, uncorrected for the cell's charge, and a point charge's Sommerfeld factor at HSE06's harmonic mean mass. That analysis is by our own code. There is no spin–orbit coupling, dispersion term, vibrational entropy or narrowing of the gap by vibrations.", "lab_check": {"result": "This kind missed most of the marks that were set before it was compared with measurements. Only its levels passed. The figures are HSE06's, mostly for Si, Ge and GaN, and no gate oxide or silicon nitride was checked.", "levels": "Passed in HSE06 and DD-r²SCAN, and missed in the other two. 55 of 57 were found, and missed by 0.13 eV on average (10% of the gap), and by up to 0.67. DD-r²SCAN's missed by 0.13, HISS's by 0.18 and r²SCAN's by 0.28. Differences within a host missed by 0.14 eV, which is 90% of their mean size, though those over 0.2 eV had the right sign in 93% of pairs. The only three in oxides (Ga₂O₃ and ZnO) were all about 0.4 eV too shallow (34 to 71% of their depth). HSE06's gaps of GaN and AlN are 8% too narrow, and the other hybrids' 5 to 16% too wide. Oxides' gaps may be further off.", "relaxation_energies": "Missed. 20 were too large by 0.17 eV on average (53% of the measured mean), as an offset and not a factor, and the other hybrids' were larger still. In GaN about 0.07 eV of that comes from how the measured ones are defined. Changes within a host were good to 28%, and those over 0.1 eV had the right sign in 96% of pairs. Ten phonon energies were 37% too low, largely as they leave out the ions beyond the cell.", "light": "Missed. All 16 energies were too low, by 0.45 eV on average (17%; DD-r²SCAN's missed by 12% and HISS's by 11%) and by up to 1.3 in ZnO, though changes over 0.2 eV within a host all had the right sign. Ten widths in GaN were within 11% on average, but their order was unreliable.", "cross_sections": "Missed badly. 30 of 44 got a value. The 16 that release under three times their relaxation energy were off by a median factor of 10, and by up to 10⁵. The other 14 were off by a median factor of about 6,000, and by up to 10¹⁰ or more, nearly all too low, as were all 7 at attractive centres.", "barriers": "Missed. The cross-sections' own had a value for only 11, which missed by 0.02 eV on average, or as much as their size. Of the 16 classical barriers on the curves, 8 were under 0.1 eV, and the rest were 0.12 to 2.3 eV. So a high barrier or a small cross-section here doesn't show that the real capture is slow."}, "known_error": "A random sample, of 69 levels of 25 defects, was repeated in HSE06 in a cell about twice as large, at one k-point. In gaps over 2 eV the levels moved by 0.3% of the gap on average, the relaxation energies by 1.5% of their mean and the barriers by 5% of theirs. In narrower gaps those were 1.3%, 7% and 27%, the last mostly in a few cases. Cross-sections typically moved under twofold, but at worst by over 10⁵ (in Ge). By the later, fuller set of those repeats, about one in nine distances between the minima, and one in seven Huang–Rhys factors, moved by 10% or more. Searching 26 crossings in all coordinates changed their barriers by about 20% of their mean, and lowered 5 by over 0.1 eV. In a small cell, VASP's HSE06 repeated 172 sums of the two relaxation energies to 0.3% of their mean in the wider gaps, and to 0.5% in the narrower. In one more it ended in another electronic state, and was 55% higher. A barrier that rests on an extended curve is rough. Searching 47 defects again, with three times the random moves, found a state that was over 0.1 eV lower at 5 of their 154 stable charges (3%), all in oxides.", "definitions": "Q is the mass-weighted distance along the straight line from the higher charge's minimum (x = 0) to the lower's (x = 1). A charge's relaxation energy is its energy at the other's structure above its own minimum. Its phonon energy is from the cell's curvature along Q about that minimum, and its Huang–Rhys factor counts the phonons in its relaxation. A barrier on the curves is the least classical energy at which the two states meet, with the carrier at its band's edge. Tunnelling or a crossing off the line can make a real activation energy far lower, and a repulsive centre's field adds to it. Marcus's is (released − λ)²/4λ, for the mean relaxation energy λ, where the two are within twofold. A capture is inverted if it releases more than the final charge's relaxation energy. Light's energies are vertical ones, between the level and that band's edge. They're given where they lie in the gap and both charges keep the carrier on the defect, and don't show that it glows. A width is at half height, for a Gaussian. It takes one vibration along the line for all those in the cell, and so is narrower than they would give wherever soft and stiff ones both take part. A cross-section is for direct capture by many phonons alone, into one final structure, and is the coefficient over √(3kT/m), with the density-of-states mass. It leaves out capture through excited or hydrogen-like states, other vibrations, Auger capture and light, so a real one can be far larger. The carrier is taken to be in its band, though many oxides trap holes by themselves. A host's atom between the sites, with an empty site beside it, has sometimes just swung aside by about 1 Å, with its bonds whole. A small v is a vacancy.", "band_gap_eV": {"HSE06": 3.77, "DD-r²SCAN": 5.0, "HISS": 5.04, "r²SCAN": 2.5}, "level_above_valence_band_eV": {"HSE06": 0.71, "DD-r²SCAN": 1.12, "HISS": 1.03, "r²SCAN": 0.06}, "distance_between_the_minima_u½Å": {"HSE06": 2.15, "DD-r²SCAN": 2.31, "HISS": 2.45, "r²SCAN": 1.95}, "longest_move_of_an_atom_Å": {"HSE06": 0.11, "DD-r²SCAN": 0.12, "HISS": 0.12, "r²SCAN": 0.12}, "part_of_each_relaxation_energy_from_ions_beyond_the_cell_eV": 0.32, "states": [{"charge": 2, "net_spin_μB": 0, "structure_in_HSE06": "One Mo lies on a 6-fold site of Ge, with 6 O at 1.82 to 1.95 Å.", "relaxation_energy_eV": {"HSE06": 0.86, "DD-r²SCAN": 0.91, "HISS": 0.97, "r²SCAN": 0.76}, "phonon_energy_meV": {"HSE06": 34, "DD-r²SCAN": 34, "HISS": 33, "r²SCAN": 33}, "Huang_Rhys_factor": {"HSE06": 19.0, "DD-r²SCAN": 21.0, "HISS": 23.0, "r²SCAN": 17.0}}, {"charge": 1, "net_spin_μB": 1, "structure_in_HSE06": "One Mo lies on a 6-fold site of Ge, with 6 O at 1.92 to 1.94 Å.", "relaxation_energy_eV": {"HSE06": 1.05, "DD-r²SCAN": 1.14, "HISS": 1.22, "r²SCAN": 0.93}, "phonon_energy_meV": {"HSE06": 36, "DD-r²SCAN": 36, "HISS": 35, "r²SCAN": 36}, "Huang_Rhys_factor": {"HSE06": 24.0, "DD-r²SCAN": 27.0, "HISS": 29.0, "r²SCAN": 20.0}}], "electron_capture": {"reaction": "Mo_Ge(+2) + e⁻ → Mo_Ge(+1)", "centre": "attractive", "energy_released_eV": {"HSE06": 3.06, "DD-r²SCAN": 3.88, "HISS": 4.01, "r²SCAN": 2.44}, "Marcus's_barrier_eV": {"HSE06": 1.16, "DD-r²SCAN": 1.98, "HISS": 1.95, "r²SCAN": 0.75}, "emitted_light_eV": {"HSE06": 2.01, "DD-r²SCAN": 2.74, "HISS": 2.79, "r²SCAN": 1.51}, "its_width_at_0_K_eV": {"HSE06": 0.57, "DD-r²SCAN": 0.59, "HISS": 0.6, "r²SCAN": 0.55}, "absorbed_light_that_frees_the_carrier_eV": {"DD-r²SCAN": 4.79, "HISS": 4.98}, "doubts_on_the_cross_section": "An attractive centre often captures much faster through its hydrogen-like states.", "direct_multiphonon_cross_section_at_300_K_cm²": {"HSE06": 6.4e-23, "DD-r²SCAN": "under 1e-24", "HISS": "under 1e-24", "r²SCAN": 3.1e-20}, "in_HSE06": {"coupling_eV_per_u½Å": 0.0064, "coupling_taken_at": "Mo_Ge(+1)", "Sommerfeld_factor_at_300_K": 13.0, "coefficient_at_300_K_cm³_per_s": 1.4e-15, "cross_section_cm²": {"150 K": 8.8e-24, "450 K": 6.4e-22}, "its_activation_energy_near_300_K_eV": 0.12}}, "hole_capture": {"reaction": "Mo_Ge(+1) + h⁺ → Mo_Ge(+2)", "centre": "repulsive", "energy_released_eV": {"HSE06": 0.71, "DD-r²SCAN": 1.12, "HISS": 1.03, "r²SCAN": 0.06}, "barrier_on_the_curves_eV": {"HSE06": 0.01, "DD-r²SCAN": 0.02, "HISS": 0.0}, "Marcus's_barrier_eV": {"HSE06": 0.02, "DD-r²SCAN": 0.0, "HISS": 0.0, "r²SCAN": 0.18}, "emitted_light_eV": {"DD-r²SCAN": 0.2, "HISS": 0.06}, "absorbed_light_that_frees_the_carrier_eV": {"HSE06": 1.76, "DD-r²SCAN": 2.26, "HISS": 2.25, "r²SCAN": 1.0}, "doubts_on_the_cross_section": "The coupling along the line is very weak, as it is where symmetry forbids it, so other vibrations, or a band just past the edge, may carry the capture.", "direct_multiphonon_cross_section_at_300_K_cm²": {"HSE06": 7.1e-22, "DD-r²SCAN": 7.4e-22, "HISS": 1.1e-21, "r²SCAN": "under 1e-24"}, "its_range_among_the_hybrids_in_decades": 0.2, "in_HSE06": {"coupling_eV_per_u½Å": 0.0002, "coupling_taken_at": "Mo_Ge(+2)", "Sommerfeld_factor_at_300_K": 0.0022, "coefficient_at_300_K_cm³_per_s": 7.3e-15, "cross_section_cm²": {"150 K": 1.2e-22, "450 K": 1.4e-21}, "its_activation_energy_near_300_K_eV": 0.05}}, "agreement_between_methods": {"the_level_lies": {"in the gap's lower half": "HSE06, DD-r²SCAN, HISS and r²SCAN"}, "the_lower_barrier_on_the_curves_is": {"the hole's": "HSE06, DD-r²SCAN, HISS and r²SCAN"}, "the_electron's_capture_is": {"inverted": "HSE06, DD-r²SCAN, HISS and r²SCAN"}, "the_hole's_capture_is": {"not inverted": "HSE06 and r²SCAN", "inverted": "DD-r²SCAN and HISS"}, "range_of_λ_among_the_hybrids_as_percent_of_its_mean": 13}, "atoms_in_HSE06": {"orbital_that_takes_the_carrier": "By Löwdin's projections at x = 0.5 and one k-point, which can make like atoms differ, it has 73% on Mo1 (mostly d), and 1% on the half of the atoms that is furthest from the defect.", "bonds_and_near_distances_that_change_most_Å_from_+2_to_+1": ["Ge2–O2 2.076 → 1.938", "Ge1–O1 2.076 → 1.938", "O2–Mo1 1.815 → 1.936", "O1–Mo1 1.815 → 1.936", "Ge2–O8 1.817 → 1.880", "O7–Ge1 1.817 → 1.880"], "columns": "atom | place at x = 0, in Å from the defect's middle | move to x = 1, in Å | moments at x = 0 and 1, in μB | Bader charges likewise", "nearest_atoms": ["Mo1 | 0.00 0.00 0.00 | 0.08 0.08 0.00 | 0.00 0.83 | 3.03 2.76", "O1 | -0.76 -0.76 -1.47 | -0.02 -0.02 -0.04 | 0.00 0.02 | -1.12 -1.23", "O2 | -0.76 -0.76 1.47 | -0.02 -0.02 0.04 | 0.00 0.02 | -1.12 -1.23", "O3 | -1.28 1.42 0.00 | 0.01 0.02 0.00 | 0.00 -0.01 | -1.22 -1.24", "O4 | 1.42 -1.28 0.00 | 0.02 0.01 0.00 | 0.00 -0.01 | -1.22 -1.24", "O5 | 0.95 0.95 -1.42 | 0.00 0.00 -0.08 | 0.00 0.02 | -1.22 -1.23", "O6 | 0.95 0.95 1.42 | 0.00 0.00 0.08 | 0.00 0.02 | -1.22 -1.23", "Ge1 | -2.23 -2.23 -1.44 | 0.07 0.07 0.00 | 0.00 0.01 | 2.63 2.63", "Ge2 | -2.23 -2.23 1.44 | 0.07 0.07 0.00 | 0.00 0.01 | 2.63 2.63", "O7 | -3.51 -3.51 -1.43 | 0.03 0.03 0.00 | 0.00 0.00 | -1.32 -1.32", "O8 | -3.51 -3.51 1.43 | 0.03 0.03 0.00 | 0.00 0.00 | -1.32 -1.32"]}, "curves_in_HSE06": {"columns": "x | Q in u½Å | the cell's energy in eV above its own minimum, of Mo_Ge(+2) | of Mo_Ge(+1). Brackets mark a point that the curve leaves out, as one charge's electrons are changing their state there or before it, and a dash one that wasn't obtained.", "points": ["-1.76 | -3.78 | 2.628 | (5.823)", "-1.34 | -2.89 | 1.427 | 4.272", "-0.92 | -1.99 | 0.628 | 2.814", "-0.49 | -1.05 | 0.163 | 1.646", "0.00 | 0.00 | 0.000 | 0.728", "0.25 | 0.54 | 0.038 | 0.406", "0.50 | 1.08 | 0.144 | 0.179", "0.75 | 1.62 | 0.312 | 0.045", "1.00 | 2.15 | 0.536 | 0.000", "1.44 | 3.11 | 1.060 | 0.141", "1.91 | 4.12 | 1.811 | 0.607", "2.37 | 5.11 | 2.797 | 1.415", "2.84 | 6.11 | (4.110) | 2.625"]}, "host_crystal": {"primitive_cell_Å": ["0.0000 0.0000 2.8701", "4.4116 0.0000 0.0000", "0.0000 4.4116 0.0000"], "supercell_matrix": [[3, 0, 2], [-3, 2, 0], [-3, 0, 2]], "nearest_image_Å": 12.3, "means_over_directions_in_r²SCAN": {"optical_permittivity": 4.02, "static_permittivity": 13.1, "mean_longitudinal_optical_phonon_meV": 91}, "masses_of_one_band_and_valley_in_HSE06": {"electron": {"density_of_states": 0.27, "harmonic_mean": 0.27}, "hole": {"density_of_states": 1.3, "harmonic_mean": 1.3}}}, "run_times": ["HSE06 relaxation and search for lower electronic states in our DFT code, 3 runs (144 atoms): 19 to 30 s each on one H100.", "HSE06 in our DFT code: both charges' relaxations, the points of both curves, and the searches for lower electronic states (144 atoms): 151 s on one H100.", "HSE06 relaxation of the perfect supercell, and band edges in the primitive cell, in our DFT code (144 atoms): 15 s on one H100.", "HSE06 electron–phonon couplings with the band edges in our DFT code (144 atoms): 134 s on one H100.", "DD-r²SCAN in our DFT code: both charges' relaxations, the points of both curves, and the searches for lower electronic states (144 atoms): 184 s on one H100.", "DD-r²SCAN relaxation of the perfect supercell, and band edges in the primitive cell, in our DFT code (144 atoms): 16 s on one H100.", "HISS in our DFT code: both charges' relaxations, the points of both curves, and the searches for lower electronic states (144 atoms): 197 s on one H100.", "HISS relaxation of the perfect supercell, and band edges in the primitive cell, in our DFT code (144 atoms): 26 s on one H100.", "r²SCAN in our DFT code: both charges' relaxations, the points of both curves, and the searches for lower electronic states (144 atoms): 908 s on 32 vCPUs (AMD EPYC 9755).", "r²SCAN relaxation of the perfect supercell, and band edges in the primitive cell, in our DFT code (144 atoms): 33 s on 32 vCPUs (Intel Xeon)."]}